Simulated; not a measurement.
{"formula": "CaLaRu2Sn2", "space_group": "P4mm", "property": "plasma frequency and Fermi velocity", "method": {"name": "r²SCAN", "program": "The DFT code and BoltzTraP2 26.3.1", "known_error": "In our tests on 28 metals, its plasma frequencies missed the measured ones by 13% in the median and were mostly too high, most of all in the magnets Fe and FeSn, at 1.7 and 2.6 times the measured."}, "notes": ["BoltzTraP2 interpolated the bands from 144 irreducible k-points. The sums over the Fermi surface are at 300 K, without spin–orbit coupling. The plasma frequency is Drude's, unscreened. All electrons are taken to have one mean free path λ, which isn't calculated. Correlations that make electrons heavier are left out."], "values": {"plasma_frequency_eV": 2.39, "rms_fermi_velocity_1e5_m_per_s": 3.03, "resistivity_times_mean_free_path_1e-16_ohm_m2": 26.6, "lowest_plasma_frequency_eV": 1.99, "highest_plasma_frequency_eV": 2.57, "resistivity_times_mean_free_path_along_best_axis_1e-16_ohm_m2": 23.5, "resistivity_times_mean_free_path_along_worst_axis_1e-16_ohm_m2": 36.5}, "structure": {"cell": {"a": 4.591, "c": 6.981}, "sites": [["Ca", "1a", 0, 0, 0], ["La", "1b", 0.5, 0.5, 0.4089], ["Ru", "2c", 0.5, 0, 0.7049], ["Sn", "1a", 0, 0, 0.5063], ["Sn", "1b", 0.5, 0.5, 0.9047]], "relaxed_in": "r²SCAN", "starting_structure": "a calculated one from the Open Quantum Materials Database"}, "ground_state": {"method": "r²SCAN", "program": "dft", "energy_above_hull_meV_per_atom": 47, "magnetic_order": "none"}, "notes_on_the_results": {"notes": ["The plasma frequency is 2.57 eV in the ab plane and 1.99 along c, with a root mean square of 2.39. On their own k-mesh, these sums have 0.59 states per eV and atom at the Fermi level.", "The resistivity times λ is 23.5 × 10⁻¹⁶ Ω m² in the ab plane and 36.5 along c, with a harmonic mean of 26.6."]}, "run_times": {"this_property": ["r²SCAN single point with band energies, 2 runs (6 atoms, 294 k-points): 19 s (bands at 60 k-points) and 22 s (bands at 144 k-points) on 4 vCPUs (AMD EPYC).", "r²SCAN single point with band energies (6 atoms, 294 k-points, bands at 320 k-points): 15 s on 16 vCPUs (AMD EPYC).", "BoltzTraP2, band interpolation and Boltzmann transport, 2 runs (6 atoms, 5 bands): 2 s (60 irreducible k-points) and 2 s (144 irreducible k-points) on 4 vCPUs (AMD EPYC).", "Together these used 7.0 vCPU-minutes."]}}